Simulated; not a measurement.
{"formula": "Rb3Bi3NpS8", "space_group": "R-3m", "property": "electric field gradients and quadrupole couplings", "method": {"name": "r²SCAN+rVV10", "program": "dft", "known_error": "In our tests on 74 crystals, none a known magnet or with a U, 83 quadrupole couplings lay typically 10% from the measured ones, but small ones can be far off, and in four salts with nearly degenerate d orbitals Fe's Mössbauer splittings were mostly 1.6 to 3 times too large."}, "notes": ["The gradients are for atoms at rest. Vzz is the tensor's principal value of largest size. A coupling is the size of eQVzz/h, for the isotope's tabulated quadrupole moment Q (Stone, IAEA, INDC(NDS)-0833, 2021, and for Bi arXiv:2503.19488). A site's number counts its element's sites in the structure's order. The gradients are calculated with harder PAW data than usual, which can change the gradients at elements other than Bi by about a tenth.", "Spin–orbit coupling is left out, which can move the gradients at and beside Bi and Np. In our tests it moved some heavy elements' by next to nothing, and Bi's in Bi₂Se₃ by over half.", "The gradients are those of the magnetic state, whose order, uneven filling of the orbitals or slight distortion can give a site a gradient or an asymmetry that the structure's symmetry forbids. Where it makes a site's atoms differ, the largest is given. An NQR line leaves out the hyperfine field of that order, which would split it.", "The remaining notes are on the crystal's structure and ground state.", "A partly filled 5f shell has several states in r²SCAN, and a calculation can end in one that is up to 0.1 eV per atom above the lowest, with another gap and another ranking of the magnetic orders.", "The ground state's moments on neptunium are the spins alone, without the orbital moments that spin–orbit coupling brings. The real moments on neptunium, and their order, may be quite different, or they may vanish.", "r²SCAN puts the filled 5f levels of neptunium too high and the empty ones too low, so the real gap may be much wider than r²SCAN's.", "With spin–orbit coupling a gap in r²SCAN+rVV10 is usually too narrow, so it needn't be nearer the real one than the gap without.", "r²SCAN+rVV10 can choose the wrong magnetic order, or give one to a crystal that really has none."], "caution": "Some of these results are doubtful; see the notes after them.", "structure": {"cell": {"a": 8.164, "c": 23.319}, "sites": [["Rb", "9d", 0.5, 0, 0.5], ["Bi", "9e", 0.5, 0, 0], ["Np", "3a", 0, 0, 0], ["S", "6c", 0, 0, 0.2659], ["S", "18h", 0.1599, 0.8401, 0.0642]], "relaxed_in": "r²SCAN+rVV10", "starting_structure": "a calculated one from the Alexandria database"}, "values": {"sites": {"Rb": {"Vzz_1e21_V_per_m2": -5.51, "asymmetry": 0.38, "isotope": "87Rb", "quadrupole_coupling_size_MHz": 17.8, "highest_NQR_line_MHz": 9.11}, "Bi": {"Vzz_1e21_V_per_m2": 5.85, "asymmetry": 0.88, "Vzz_axis": "at right angles to c", "isotope": "209Bi", "quadrupole_coupling_size_MHz": 59.7, "highest_NQR_line_MHz": 9.31}, "Np": {"Vzz_1e21_V_per_m2": null}, "S1": {"Vzz_1e21_V_per_m2": -0.87, "asymmetry": 0.0, "isotope": "33S", "quadrupole_coupling_size_MHz": 1.46, "highest_NQR_line_MHz": 0.729}, "S2": {"Vzz_1e21_V_per_m2": -5.88, "asymmetry": 0.1, "isotope": "33S", "quadrupole_coupling_size_MHz": 9.87, "highest_NQR_line_MHz": 4.94}}}, "ground_state": {"method": "r²SCAN+rVV10", "program": "dft", "energy_above_hull_meV_per_atom": 0, "magnetic_order": "antiferromagnetic", "kind_of_order_is_decided_in_this_method": false}, "notes_on_the_results": {"notes": ["In 10²¹ V/m², Vzz comes out as +7.78 (asymmetry 0.01) at Np. That isn't given as a value, since the f shell may be partly filled, and this calculation can't be relied on for which of its orbitals are filled.", "By Löwdin's projections, Bi's p orbital along the axis of Vzz holds 0.69 electrons, and the two across it 0.71 each on average. These counts move charge from anions to cations, so they compare only between sites with like neighbours, and to about 0.03 electron. In our tests an imbalance of under 0.2 electron followed the gradient poorly.", "Where the asymmetry is near 1, Vzz's sign and axis say little.", "The remaining notes are on the crystal's structure and ground state.", "The magnetic order is undecided, since the orders that were compared may have ended in different structures or states.", "The ground state's band edges weren't searched for again with spin–orbit coupling, so its gap with that may be too wide."]}, "run_times": {"this_property": ["r²SCAN+rVV10 single point with electric field gradients (30 atoms, 54 k-points, spin-polarised, 800 eV cutoff): 24 min on 16 vCPUs (AMD EPYC).", "r²SCAN+rVV10 single point (30 atoms, 54 k-points, spin-polarised): 3.3 min on 16 vCPUs (Intel Xeon).", "Together these used 7.4 vCPU-hours."]}}